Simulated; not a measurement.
{"formula": "PtCuAg", "space_group": "P3m1", "property": "Bader charges", "method": {"name": "r²SCAN, with Bader's analysis of the density", "program": "our DFT code", "known_error": "In our tests on over 100 crystals, our DFT code's and VASP's mean charges of an element differed by 0.01 e in the median, and by about 0.3 e at most, in perchlorates, where our DFT code's match a calculation with all the electrons."}, "notes": ["A Bader charge is not an oxidation state: in a salt it's usually smaller, and in an alloy it also counts how the atoms share the space.", "Our own script averages the atoms' charges, and gives any maximum of the density on a bond between two like atoms of a non-metal or metalloid to those atoms.", "Electrons between the atoms, as in an electride, count as an atom's unless the density has a maximum there.", "The values leave out spin–orbit coupling."], "values": {"mean_charges_e": {"Pt": -0.3, "Cu": 0.24, "Ag": 0.06}, "mean_basin_volumes_Å3": {"Pt": 17.0, "Cu": 11.8, "Ag": 15.3}}, "structure": {"cell": {"a": 2.76, "c": 6.679}, "sites": [["Pt", "1a", 0, 0, 0], ["Cu", "1b", "1/3", "2/3", 0.3127], ["Ag", "1c", "2/3", "1/3", 0.6371]], "relaxed_in": "r²SCAN", "starting_structure": "a calculated one from the Alexandria database"}, "ground_state": {"method": "r²SCAN", "program": "our DFT code", "energy_above_hull_meV_per_atom": 71, "magnetic_order": "none"}, "run_times": {"this_property": ["Our DFT code, r²SCAN single point with Bader charges (3 atoms, 4,608 k-points): 21 s on 4 vCPUs (AMD EPYC)."]}}